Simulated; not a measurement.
{"formula": "AlPO4", "space_group": "P3_121", "property": "point defect", "of": {"defect": "interstitial O"}, "method": {"name": "r²SCAN supercell at one k-point, searched from several starting structures in PBEsol, corrected for its size, and set against HSE06's band edges", "program": "VASP 6.6.1, with our DFT code for the band edges and the permittivity, our DFT code for the search for higher spins, and pydefect 0.10.1 for the correction"}, "notes": ["The remaining notes are on the crystal's structure and ground state.", "The gap in r²SCAN is typically 20 to 30% too narrow, by our tests."], "caution": "Some of these results are doubtful; see the notes after them.", "values": {"host_band_gap_eV": 7.71, "stable_charges": [1, 0, -1, -2], "further_charges_may_be_stable": true, "transition_levels": [{"charges": "+1/0", "above_valence_band_eV": 1.32, "below_conduction_band_eV": 6.39}, {"charges": "0/-1", "above_valence_band_eV": 3.94, "below_conduction_band_eV": 3.77}, {"charges": "-1/-2", "above_valence_band_eV": 4.26, "below_conduction_band_eV": 3.45}], "formation_energy_with_fermi_level_at_valence_band_top_eV": {"+1": 2.2, "0": 3.52, "-1": 7.46, "-2": 11.72}, "formation_energy_with_fermi_level_in_mid_gap_eV": 3.52, "growth_for_these_energies": {"favours_the_defect": "most", "chemical_potentials_from_elements_at_0_K_eV": {"O": -1.1}, "in_equilibrium_with": ["O₂ gas at 1000 K and 1 bar"]}, "opposite_growth": {"chemical_potentials_from_elements_at_0_K_eV": {"O": -3.56}, "in_equilibrium_with": ["elemental P", "solid Al₂O₃ from the Materials Project"], "adds_to_formation_energy_eV": 2.46}, "unpaired_electrons": {"+1": 1, "0": 0, "-1": 1, "-2": 0}, "capture_of_a_carrier": {"charge_before": -1, "captures": "hole", "zero_phonon_line_eV": 3.94, "relaxation_energy_eV": null, "mean_phonon_energy_meV": null, "huang_rhys_factor": null, "classical_barrier_to_nonradiative_capture_eV": null, "emission_peak_if_radiative_eV": null, "emission_width_at_300_K_eV": null}}, "structure": {"cell": {"a": 4.952, "c": 10.972}, "sites": [["Al", "3a", 0.4658, 0, "1/3"], ["P", "3b", 0.4659, 0, "5/6"], ["O", "6c", 0.1229, 0.7069, 0.2694], ["O", "6c", 0.1557, 0.7413, 0.7833]], "relaxed_in": "r²SCAN", "starting_structure": "a measured one from the Crystallography Open Database"}, "ground_state": {"method": "r²SCAN", "program": "our DFT code", "energy_above_hull_meV_per_atom": 0, "magnetic_order": "none"}, "notes_on_the_results": {"notes": ["Charges from +2 to −2 were calculated, in a supercell of 72 atoms whose images lie 9.9 Å apart. There, at one mean-value k-point, away from Γ, VASP relaxed 16 defect structures with PBEsol, and then, with r²SCAN, the best at each charge that the defect held. A relaxation stops, often at its first step in the second functional, once it is predicted to gain under 4 meV more in the first or 8 meV in the second, and that gain is counted. One that runs out of steps may have up to 50 meV left. The size correction (after Kumagai and Oba) uses a static permittivity of 4.5.", "Aligned by the mean electrostatic potential, HSE06's valence-band top lies 0.88 eV below r²SCAN's, and its conduction-band bottom 0.31 eV above r²SCAN's, whose gap is 6.53 eV with the supercell's settings. Unless it is said below, a deep level stays put while those edges move, so its depth changes by that edge's shift.", "At a charge of −2, it has 1 P at 1.67 Å and 2 Al at 1.93 Å, and one O atom has moved 1.1 Å away from it. At a charge of −1, with one unpaired electron and 92% of the atoms' spin on two O, it has 1 P at 1.63 Å and 1 Al at 1.94 Å, and one O atom has moved 1.0 Å away from it. At a charge of 0, it has 1 O at 1.52 Å and 1 Al at 1.78 Å. At a charge of +1, with one unpaired electron and 90% of the atoms' spin on two O, it has 1 O at 1.34 Å, and 2 O atoms have moved 0.6 to 0.7 Å away from it.", "At a charge of +2 it or the atoms near it can rearrange, but the best such structure that was found seems to miss being stable by 0.76 eV (which isn't settled) where it comes nearest: it has 1 O at 1.36 Å.", "From its element at 0 K, whatever else that would form, it costs 1.10 eV less.", "Where a closed shell's last filled and first empty orbitals lay close in energy and were at least partly localised, our DFT code relaxed it in r²SCAN both without spin and as a triplet. For the charge of +2, where they lay 0.07 eV apart, the triplet puts a hole into the valence band, and so isn't counted as a state of the defect; its total energy is 0.30 eV lower than the closed shell's. With the true, wider gap the defect might hold such a triplet, so the spin at +2 is unsure in r²SCAN. No state with opposed spins and no net moment was sought.", "For the charge of +2 the higher spin is passed over only for how its spread carriers are counted. With the true, wider gap the defect might hold them otherwise than in r²SCAN, and that spin might then be the lower. So the energy at a charge of +2 turns on that, and isn't settled.", "At a charge of −1 the defect can capture a hole from the valence-band top, which frees 3.94 eV. The energy that the atoms then give to phonons is uncertain, since before they move the captured carrier may lie partly in a band, so it isn't given, and nor is what follows from it. Any error in HSE06's gap passes into these energies. The hole is taken from its band's edge, though by this method it first traps itself in this crystal, by 0.79 eV, which would lower the zero-phonon line by as much.", "This method gives each carrier all of its band edge's move from r²SCAN to HSE06, or none of it, though a carrier may really take a part. Carriers that several atoms near the defect share are given none, which may leave the calculated state too low at a charge of +2 and +1. So the energy at a charge of +2 turns on that, and isn't settled.", "These numbers aren't settled, and are only for information. With the Fermi level at the valence-band top, the formation energy came out at 2.96 eV at a charge of +2.", "O₂ is taken as no richer than at 1000 K and 1 bar, and all else is at 0 K. With the Fermi level less than 1.85 eV below the conduction-band bottom its energy is below zero, so it would form until it had pushed the Fermi level back.", "Each charge's spin was chosen at a k-point that splits degenerate levels, and in PBEsol unless another came close there or a triplet was run as above, so a higher one may be the true one. Only its likeliest places were calculated, so a lower one may have been missed. Only the nearest neighbours are listed, so longer bonds may be left out. HSE06 often makes so wide a gap too narrow, by a few tenths of an eV or, in the widest, by over 2 eV, so levels may lie further from one edge or both than is given, and one just inside the true gap may be missed. The edges' error also passes into the formation energies of charged states, and of those with a shallow or localised carrier."], "on_the_method": {"known_error": "This sort of defect wasn't checked systematically, but donors' levels deeper than 0.1 eV were 0.4 eV from measured ones on average, and anion vacancies' 0.6 eV; formation energies were 0.5 eV off for Schottky and Frenkel pairs, nearly all in halides, and a like calculation of neutral oxygen vacancies was 0.8 eV off."}}, "run_times": {"this_property": ["Our DFT code, r²SCAN single point (18 atoms, 75 k-points): 11 s on 4 vCPUs (AMD EPYC).", "Our DFT code, HSE06 single point with band energies (18 atoms, 36 k-points, bands at 1 k-point): 36 s on 16 vCPUs (AMD EPYC).", "Our DFT code, r²SCAN single point with band energies (18 atoms, 108 k-points, bands at 4 k-points): 8 s on 4 vCPUs (AMD EPYC).", "Our DFT code, r²SCAN DFPT Γ-point phonons, permittivity and Born charges with their ground state (18 atoms, 75 k-points, further k-points of its own for the field's response): 34 s on 16 vCPUs (AMD EPYC).", "pydefect, finite-size charge corrections, 17 runs: 2 to 4 s each on 4 vCPUs (AMD EPYC), summing to 36 s.", "Our DFT code, r²SCAN relaxation of a supercell's atoms, to compare its spins, 2 runs (73 atoms, 1 k-point, 4 steps): 2.6 min and 6.1 min (spin-polarised) on 4 vCPUs (Intel Xeon).", "Its runs, timed or not, include those on the perfect crystal, and any on an element, but not those behind its hull of competing phases."]}}